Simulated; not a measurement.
{"formula": "K2Cu3CoF12", "space_group": "P-1", "property": "Bader charges", "method": {"name": "r²SCAN+U (U = 3 eV on Cu and 2.3 eV on Co), with Bader's analysis of the density", "program": "our DFT code", "known_error": "In our tests on over 100 crystals, our DFT code's and VASP's mean charges of an element differed by 0.01 e in the median, and by about 0.3 e at most, in perchlorates, where our DFT code's match a calculation with all the electrons."}, "notes": ["Sites are numbered by element in the order of the structure's list, and are given only where an element's atoms differ by 0.05 e or more.", "A Bader charge is not an oxidation state: in a salt it's usually smaller, and in an alloy it also counts how the atoms share the space.", "Our own script averages the atoms' charges, and gives any maximum of the density on a bond between two like atoms of a non-metal or metalloid to those atoms.", "The remaining notes are on the crystal's structure and ground state.", "In our tests on five chlorides and bromides, the gap in r²SCAN with a U was up to 1.5 eV too narrow. We have tested no fluoride, whose gap may be several eV too narrow.", "r²SCAN+U can choose the wrong magnetic order, or give one to a crystal that really has none.", "Where Cu is beyond divalent, the gap and the moments can be false: r²SCAN with a U gave both to LaCuO₃, whose films are paramagnetic metals (Wang et al., arXiv:2504.07369, 2025).", "With a U, an order of the d orbitals can distort a crystal far more than it really does."], "caution": "The crystal's structure or ground state is in some doubt; see the notes after the results.", "values": {"mean_charges_e": {"K": 0.92, "Cu": 1.55, "Co": 1.99, "F": -0.71}, "charges_of_unlike_sites_e": {"Cu1": 1.75, "Cu2": 1.48, "Cu3": 1.42, "F1": -0.73, "F2": -0.71, "F3": -0.7, "F4": -0.67, "F5": -0.69, "F6": -0.74}, "mean_basin_volumes_Å3": {"K": 19.9, "Cu": 8.6, "Co": 7.3, "F": 13.8}}, "structure": {"cell": {"a": 6.493, "b": 7.033, "c": 7.063, "alpha": 61.76, "beta": 88.72, "gamma": 63.61}, "sites": [["K", "2i", 0.3925, 0.6806, 0.686], ["Cu", "1a", 0, 0, 0], ["Cu", "1c", 0, 0.5, 0], ["Cu", "1d", 0.5, 0, 0], ["Co", "1g", 0, 0.5, 0.5], ["F", "2i", 0.0484, 0.3542, 0.3098], ["F", "2i", 0.1086, 0.1539, 0.7483], ["F", "2i", 0.1459, 0.7078, 0.9914], ["F", "2i", 0.2894, 0.8981, 0.1695], ["F", "2i", 0.3016, 0.4333, 0.5342], ["F", "2i", 0.3671, 0.2769, 0.029]], "relaxed_in": "r²SCAN+U (U = 3 eV on Cu and 2.3 eV on Co)", "starting_structure": "a calculated one from the Alexandria database"}, "ground_state": {"method": "r²SCAN+U", "program": "our DFT code", "energy_above_hull_meV_per_atom": 1, "magnetic_order": "ferrimagnetic", "kind_of_order_is_decided_in_this_method": false}, "notes_on_the_results": {"notes": ["The basins leave out 3% of the cell, where the density is under 0.001 electrons per bohr³.", "The remaining notes are on the crystal's structure and ground state.", "The crystal's relaxation moved far from the starting structure.", "The crystal's relaxation began in space group R-3m with 18 atoms in the primitive cell, and didn't keep that symmetry.", "The magnetic order is undecided, since the order that was lowest in rougher runs has no final run on this structure.", "The pattern of the opposed spins is in doubt, since the order that was lowest in rougher runs seems to lack a change of structure by which the ground state gained."]}, "run_times": {"this_property": ["Our DFT code, r²SCAN+U single point with Bader charges (18 atoms, 180 k-points, spin-polarised): 65 s on 16 vCPUs (Intel Xeon)."]}}